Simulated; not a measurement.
{"formula": "LaPS", "space_group": "Pnma", "property": "effective masses", "method": {"name": "r²SCAN without spin–orbit coupling or phonons, as the bare bands' conductivity masses, averaged over each edge's carriers at 300 K", "program": "The DFT code and BoltzTraP2 26.3.1", "known_error": "In our tests against HSE06 with spin–orbit coupling, r²SCAN's mean masses were 8% off for the electrons of 12 semiconductors and 13% off for the holes of nine, which were mostly too light."}, "notes": ["A carrier's mass is the harmonic mean over directions.", "The distance to the next band is the least at one k-point, among the states within 0.1 eV of the edge.", "Coordinates of k are in the reciprocal axes of the conventional cell."], "caution": "The crystal's structure or ground state is in some doubt; see the notes after the results.", "values": {"electron_mass_mₑ": 0.37, "electron_masses_by_direction_mₑ": {"along b": 0.35, "along a": 0.37, "along c": 0.4}, "electron_density_of_states_mass_mₑ": 0.36, "effective_density_of_conduction_states_at_300_K_per_cm3": 5.5e+18, "conduction_bottom_at": "Γ", "distance_to_the_next_conduction_band_eV": 0.39, "hole_mass_mₑ": 2.6, "hole_masses_by_direction_mₑ": {"along a": 1.3, "along b": 3.3, "along c": 12}, "hole_density_of_states_mass_mₑ": 4.0, "effective_density_of_valence_states_at_300_K_per_cm3": 2e+20, "valence_top_at": "near k = (0.45, 0, 0)", "distance_to_the_next_valence_band_eV": 0.0}, "structure": {"cell": {"a": 5.737, "b": 5.636, "c": 17.341}, "sites": [["La", "4c", 0.0162, 0.25, 0.1374], ["La", "4c", 0.4831, 0.25, 0.8503], ["P", "8d", 0.1878, 0.0498, 0.503], ["S", "4c", 0.0143, 0.25, 0.311], ["S", "4c", 0.4877, 0.25, 0.6801]], "relaxed_in": "r²SCAN", "starting_structure": "a calculated one from the Materials Project"}, "ground_state": {"method": "r²SCAN", "program": "dft", "energy_above_hull_meV_per_atom": 0, "magnetic_order": "none"}, "notes_on_the_results": {"notes": ["The remaining notes are on the crystal's structure and ground state.", "Learned potentials relaxed some other structures of this formula and put them higher, and DFT didn't calculate them, so one may still be lower.", "In r²SCAN, a gap as narrow as this crystal's is often half the real one, or less."]}, "run_times": {"this_property": ["r²SCAN single point with band energies, 6 runs (24 atoms, 50 k-points): from 10 s (bands at 27 k-points) to 2.4 min (bands at 320 k-points) on 16 vCPUs, summing to 5.8 min.", "BoltzTraP2, band interpolation and Boltzmann transport (24 atoms, 6 bands, 516 irreducible k-points): 12 s on 4 vCPUs (AMD EPYC).", "Together these used 94 vCPU-minutes."]}}